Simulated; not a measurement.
{"material": "amorphous Mg₀.₆Ba₀.₄O₁ on Si", "family": "amorphous insulators on silicon, germanium and other cubic channels", "design": {"channel": "Si", "host": "Mg", "guest": "Ba", "share": 0.4, "nitrogen": 0}, "what": "band alignment of amorphous Mg₀.₆Ba₀.₄O₁ and Si(001), as the mean of 10 stacks", "method": "A stack is periodic, with two abrupt interfaces on Si(001), and has no native oxide, interlayer, hydrogen or fixed charge. The insulator has just enough extra anions to take the electrons of the faces' cut bonds. The insulator was melted and quenched between the faces by the learned potential PET-MAD, with every mass set to 25 u, under restraints that keep the channel whole, its back bonds free of anions, the anions apart and the film unpolarised. Then r²SCAN relaxed it for up to about eight steps at one k-point, with the channel's inner planes held, and lined up the two sides by the potentials at their atoms. The insulator's edges are medians over 6 cells of the glass alone, which PET-MAD quenched and r²SCAN relaxed. They are from PBE0 with 1/ε∞ of exact exchange, in one snapshot of PET-MAD's zero-point and 300 K vibrations. The channel's edges are HSE06's at r²SCAN's lattice, with the valence edge raised as spin–orbit coupling raises r²SCAN's. The code is our DFT code, but for the channel's lattice and spin–orbit shift and the glass's ε∞, which are VASP's. The optical permittivity is from r²SCAN in VASP.", "check_against_measurements": {"summary": "This method failed its check, against internal photoemission from one group on 12 channels and photoemission from seven groups on silicon. Between channels, a change in the insulator's conduction edge over the channel's valence edge was 0.68 eV off (root mean square), where 0.5 was allowed and predicting no change gives 0.70. A change of insulator was 0.69 eV off for electrons, against 0.64, and 0.87 for holes, against 0.92. Without silica, both were about twice as far off as predicting no change. Against internal photoemission, the conduction edges of insulators other than silica lay 0.5 eV too low on silicon, on average, and 0.5 eV too high on germanium. Barriers for holes were 0.7 eV too high on average, and Al₂O₃'s and HfO₂'s on silicon 0.9 to 2.3 eV too high. Nine of the alloy channels weren't compared, SiGe among them. The channel's gap, which the barrier for electrons subtracts, is unchecked, as are the density, the permittivity and the bonds.", "properties": {}}, "caveats": ["The potential feels no long-range field, and it sets where the ions near the interface end up, and so the interface's dipole. Melting eight pairs again in r²SCAN moved their mean barriers by up to 0.7 eV, and the standard errors leave that out.", "A stack has a gap if r²SCAN gives it over 0.3 eV at its one k-point. The others are averaged in, and the mean is unsound if they are the majority.", "By our own rule, a cell is partly crystallised if its cations' strongest Bragg peak is over half a perfect crystal's. Glassy ones have 0.15 to 0.4 of it, and some lie between.", "The hybrid's gaps of these glasses can miss those of real films by about 2 eV either way. Silica's is 9.9 eV against a measured 8.9 (Afanas'ev and Stesmans, 2000)."], "against_photoemission": "This very pair wasn't compared. In the check's MgO on Si, the insulator's conduction edge over the channel's valence edge is 0.80 eV below one group's measured value, and the barrier for holes is 0.31 eV above what follows from that group's gap of the insulator. This design may miss by another amount.", "percent_of_stacks_with_a_gap": 90.0, "channel_gap_ev": 1.117, "values": {"electron_barrier_ev": 1.052, "hole_barrier_ev": 2.729, "insulator_gap_ev": 4.898, "density_g_cm3": 4.211, "optical_permittivity": 3.253}, "standard_errors_of_sampling": {"electron_barrier_ev": 0.168, "hole_barrier_ev": 0.156, "insulator_gap_ev": 0.077, "density_g_cm3": 0.032, "optical_permittivity": 0.02}, "standard_deviation_between_stacks_ev": 0.421, "with_the_glass_edges_from": {"r2scan": {"electron_barrier_ev": 0.513, "hole_barrier_ev": 1.369}, "hse06": {"electron_barrier_ev": 0.665, "hole_barrier_ev": 2.106}, "dielectric_dependent_pbe0_at_rest": {"electron_barrier_ev": 1.13, "hole_barrier_ev": 2.845}}, "partly_crystallised_but_counted_with_the_rest": {"stacks": "0 of 10", "cells_of_the_glass": "0 of 6"}, "definitions": "The barrier for holes is the channel's valence edge less the insulator's, and that for electrons is the insulator's conduction edge less the channel's. By our own rule, the glass's valence edge passes over one filled level for every 20 anions, which in oxides usually puts it 0.2 to 0.7 eV under the highest, and with nitrogen can put it further. Its conduction edge passes over up to as many empty levels that are spread over fewer than ten atoms.", "run_times": ["r²SCAN and HSE06 on the channel's crystal in our DFT code (8 atoms): 26 s on 16 vCPUs (Intel Xeon).", "melt, quench and vibrations of the glass with PET-MAD, 6 runs (110 atoms): 2,483 to 2,905 s each on 4 vCPUs (AMD EPYC).", "r²SCAN relaxation of the glass in our DFT code, 6 runs (110 atoms): 106 to 374 s each on 16 vCPUs (AMD EPYC, Intel Xeon).", "levels of the glass in our DFT code, once with HSE06 and twice with dielectric-dependent PBE0, 6 runs (110 atoms): 576 to 788 s each on 16 vCPUs (AMD EPYC, Intel Xeon).", "melt and quench of the insulator on the channel with PET-MAD, 10 runs (224 atoms): 533 to 1,401 s each on 16 vCPUs (AMD EPYC, Intel Xeon).", "r²SCAN relaxation of the stack in our DFT code, 10 runs (224 atoms): 156 to 349 s each on 16 vCPUs (AMD EPYC, Intel Xeon)."]}